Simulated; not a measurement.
{"formula": "Sc3Zr8", "space_group": "C2/m", "property": "optical response and colour of a metal", "method": {"name": "r²SCAN", "program": "dft", "known_error": "In our tests on 21 metals, its reflectance near 633 nm missed the measured one by 4 percentage points in the median, but by 19 to 28 in copper, TiN and AuAl₂, and in an earlier test by 38 in VN."}, "notes": ["The spectrum is that of independent particles, without local fields or spin–orbit coupling. The free electrons' damping isn't calculated, but taken as 0.1 eV. The transitions between bands are smeared by 0.1 eV, and their lifetimes, which would smooth peaks and dips, are left out.", "A reflectance is a flat surface's at normal incidence, and the colour is that of its mirror reflection in daylight. They and ε are means over polarisations. The film is free-standing and has that mean ε, and the sunlight is AM1.5G. The sphere is far smaller than the wavelength, and a value for a range is a mean over photon energy.", "The lowest plasmon is taken as the first energy at which ε₁ rises through zero with an ε₂ under 2, or under 5 if that zero is sharp. The strongest peak of energy loss can lie far higher."], "values": {"unscreened_plasma_energy_of_free_electrons_eV": 3.07, "least_unscreened_plasma_energy_over_polarisations_eV": 2.94, "polarisation_of_plasmon_and_onset": "in the direction in which the crystal conducts best", "lowest_plasmon_eV": 7.48, "interband_onset_eV": null, "reflectance_percent": {"450 nm": 51, "550 nm": 53, "633 nm": 59, "650 nm": 60}, "permittivity_at_633_nm": {"ε1": -6.0, "ε2": 17}, "interband_ε2": {"0.5 eV": 89, "0.75 eV": 55, "1 eV": 43, "1.25 eV": 32, "1.5 eV": 25, "2 eV": 16, "3 eV": 15, "5 eV": 6.2}, "plasmonic_quality_−ε1/ε2_at_633_nm": 0.36, "colour_CIELAB": {"L*": 78, "a*": 3, "b*": 3, "C*": 4}, "sunlight_absorbed_by_an_opaque_piece_percent": 37, "daylight_through_a_10_nm_film_percent": 28, "width_of_hyperbolic_range_eV": 0.0, "absorption_of_a_small_sphere_in_water_um2_per_um3": {"400 to 700 nm": 17, "700 to 1350 nm": 4.7}, "mean_interband_ε2_from_800_to_2500_nm": 45}, "structure": {"cell": {"a": 10.195, "b": 4.526, "c": 11.59, "beta": 105.13}, "sites": [["Sc", "2a", 0, 0, 0], ["Sc", "4i", 0.0913, 0, 0.6379], ["Zr", "4i", 0.1811, 0, 0.2728], ["Zr", "4i", 0.2719, 0, 0.9091], ["Zr", "4i", 0.3606, 0, 0.5451], ["Zr", "4i", 0.4553, 0, 0.1806]], "relaxed_in": "r²SCAN", "starting_structure": "a calculated one from the Alexandria database"}, "ground_state": {"method": "r²SCAN", "program": "dft", "energy_above_hull_meV_per_atom": 77, "magnetic_order": "none"}, "notes_on_the_results": {"notes": ["The free electrons' plasma energy is 3.07 eV (3.3 at 49° from a, 3.0 at 34° from c and 2.9 along b). The plasmon is given for light polarised in the direction in which the crystal conducts best. With the transitions between bands, the lowest plasmon lies at 7.48 eV, where that polarisation's ε₁ rises through zero and ε₂, with the free electrons' part, is 1.4.", "For light polarised in the direction in which the crystal conducts best, the ε₂ of the transitions between bands is already over 1 at 0.3 eV, the lowest energy that is looked at, so no onset is given. A clear window, in which it stays under 1 just above the plasmon, is looked for only where the plasmon lies under 5 eV.", "The absorption of a small sphere of it in water has no strong, clear peak between 0.5 and 5 eV, but rises to 80 μm² per μm³ by 5 eV. The sphere's plasmon needs ε₁ near −3.5 and a small ε₂."]}, "run_times": {"this_property": ["r²SCAN single point with independent-particle optics (11 atoms, 288 k-points, 144-point k-mesh for the optics, 194 bands, k·p interpolation between the k-points): 57 s on 16 vCPUs (AMD EPYC)."]}}